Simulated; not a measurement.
{"formula": "Eu7Au3", "space_group": "P6_3mc", "property": "magnetic ground state among collinear orders", "method": {"name": "r²SCAN", "program": "dft", "known_error": "On compounds whose moments are Eu's in our tests, it told rightly whether a magnet has a net moment or is an antiferromagnet in 40 of 65, gave a net moment to 25 of the 51 antiferromagnets, and gave moments to all 6 that have no magnetic order. Its competing phases and elements may have used any of our builds. Put on one zero, their energies agreed within 0.13 meV per atom in nine of ten, but about one magnetic run in fifty ended in another state."}, "notes": ["The moments are spins alone, and a site's is that within a sphere whose radius is about 0.4 of its atom's shortest bond.", "A label such as Eu1 counts that element's sites, in the structure's order.", "The values with spin–orbit coupling rest on a further run, with no atom moved and the spins started along c. All the others leave it out.", "The polarisation is averaged over about 0.1 eV.", "Eu's filled 4f levels lie too high, and can add states of one spin at the Fermi level, so the polarisation may be far too large.", "r²SCAN puts Eu's filled 4f levels too high, which narrows the gap of a compound of divalent Eu or closes it, and its volume can be 5% too small.", "r²SCAN can choose the wrong magnetic order in a metal."], "caution": "Some of these results are doubtful; see the notes after them.", "structure": {"cell": {"a": 10.638, "c": 6.727}, "sites": [["Eu", "2b", "1/3", "2/3", 0], ["Eu", "6c", 0.1264, 0.8736, 0.2036], ["Eu", "6c", 0.4613, 0.5387, 0.4989], ["Au", "6c", 0.1894, 0.8106, 0.7691]], "relaxed_in": "r²SCAN", "starting_structure": "a calculated one from the Materials Project"}, "values": {"magnetic_order": "ferromagnetic", "kind_of_order_is_decided_in_this_method": true, "net_moment_μB_per_formula_unit": 52.17, "magnetisation_T": 1.84, "site_moments_μB": {"Eu1": 6.9, "Eu2": 6.91, "Eu3": 6.95}, "spin_polarisation_at_fermi_level_percent": 64, "with_spin_orbit": {"sizes_of_spin_moments_μB": {"Eu": 6.88}, "net_spin_moment_μB_per_formula_unit": 51.94}, "without_it_on_the_same_k_points": {"sizes_of_spin_moments_μB": {"Eu": 6.92}, "net_spin_moment_μB_per_formula_unit": 52.12}, "list_of_orders": [{"order": "parallel spins", "energy_meV_per_magnetic_atom": 0}, {"order": "spins opposed in none of the Eu3–Eu3 pairs at 3.65 Å, 1/6 of the Eu1–Eu3 pairs at 3.78 Å and 1/6 of the Eu2–Eu3 pairs at 3.88 Å", "energy_meV_per_magnetic_atom": 11.2}, {"order": "spins opposed in none of the Eu3–Eu3 pairs at 3.65 Å, none of the Eu1–Eu3 pairs at 3.78 Å and 1/3 of the Eu2–Eu3 pairs at 3.88 Å", "energy_meV_per_magnetic_atom": 18.1}, {"order": "spins opposed in all of the Eu3–Eu3 pairs at 3.65 Å, all of the Eu1–Eu3 pairs at 3.78 Å and none of the Eu2–Eu3 pairs at 3.88 Å", "energy_meV_per_magnetic_atom": 34}]}, "ground_state": {"method": "r²SCAN", "program": "dft", "energy_above_hull_meV_per_atom": 7}, "notes_on_the_results": {"notes": ["By their coarse meshes of k-points, the list's energies can be several meV off.", "This is the lowest state found from 11 collinear starts. The list's distances and energies, per Eu, are from rougher runs with fewer k-points, on the structure relaxed from parallel spins. With the two compared states relaxed and with the full k-points, the best other state lies 8.8 meV per Eu higher. The list leaves out further states, from +26 up."]}}